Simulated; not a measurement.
{"step": "Hf(MeCp)N* + H* → HfN* + MeCpH*", "abbreviations": {"MeCpH": "1-methylcyclopentadiene, C6H8", "MeCp": "methylcyclopentadienyl, C6H7"}, "face": "HfN(100)", "about": "Part of a network of reactions for the thermal atomic layer deposition of HfN on itself. The slab was cut from the crystal at rev-vdW-DF2's lattice (a = 4.529 Å), and is 6.9 Å thick, with its lowest 50% of atoms held and Hf and N outermost. In rev-vdW-DF2 it had the lowest surface energy of 6 endings with the film's own formula, of 6 low-index faces that aren't polar, each in its smallest cell. In rev-vdW-DF2's tests of this slab with Cl, CO and an adatom, a finer k-mesh than the energies' moved an energy of adsorption by up to 0.02 eV (1.1%), a wider cell (where the site was the same) by 0.01 eV (0.6%), and more held layers by 0.07 eV (3.0%), where the percentages are of those energies' mean size. Its low work function can bring the program's warning of density in the vacuum, but 7.5 Å more vacuum moved the energies of NH₃, NH₂ and Br by at most 0.001 eV (0.1% of their binding). Vibrations are taken on a rigid slab, so by the reduced mass the stretch of a bond to one of its N, other than H's, can be a quarter or more too low.", "method": "Plane-wave PAW DFT in our DFT code. rev-vdW-DF2 made the structures and vibrations, from starts that learned potentials proposed, and r²SCAN+rVV10, optB88-vdW and RPBE are single points on those structures. optB88-vdW is close kin to rev-vdW-DF2, so their agreement shows little, and RPBE has no dispersion, so it binds large fragments too weakly. A star marks what is adsorbed. Each fragment is alone in its cell on a clean face, where a film that grows is crowded and rough. Energies are electronic, with no zero-point energy unless they say so. The slab is Hf40N40, with its lowest 40 atoms held, in a cell of 1.03 nm² by 27.5 Å, with a dipole correction. Its k-mesh is 2×2 shifted for structures and 3×3 for energies, which are extrapolated from a Gaussian smearing of 0.2 eV. Each energy had a search for lower electronic states. rev-vdW-DF2's also tested for a magnet, and the other methods have spin only where it found one. Wavenumbers are with the slab held still, so by the reduced mass the stretch of a bond to one of its atoms is too low, by up to about half where that atom is much the lighter. Reactants and products are each at their lowest found, and apart, from runs that aren't among those timed here. Atoms count as bonded within 1.22 times the sum of their covalent radii plus 0.1 Å, and hollows of different stacking aren't told apart.", "search": "The learned potential PET-MAD began 32 scans, and refined the lowest. Another learned potential climbed from 32 copies of the lowest tops. DFT tried 2 of the lowest paths, and a lower one may exist. Moves between sites and conformers are taken to be faster than the step. One calculator jumped between all these structures, which is the likely cause of any warning on its trajectory's energy.", "known_errors": ["Against 15 barriers of small molecules on Ru, Rh, Ir and NiAl, derived from measurements (three are those of functionals that match molecular beams, one of them RPBE), the mean absolute error was 0.41 eV (46% of the mean size) in rev-vdW-DF2, 0.50 (55%) in r²SCAN+rVV10, 0.35 (39%) in optB88-vdW and 0.16 (18%) in RPBE. On average rev-vdW-DF2 put the 7 from the gas 0.56 eV (77%) too low, the 5 splittings on the surface 0.29 eV (31%) too low and the 3 recombinations 0.28 eV (22%) too high. In rev-vdW-DF2, 29 differences between them of over 0.2 eV (0.87 on average) were 58% off, and 86% had the right sign. So rev-vdW-DF2 missed our pass mark (0.2 eV and 25%, with differences under 50% off and 85% right in sign). RPBE met it. Trends between faces are barely tested. No measured case had a halogen, a precursor or a large ligand, or was on Mo or a silicide.", "In all 26 whole reactions that were checked against tabulated enthalpies (of metal halides, carbonyls and RuO₄), all four methods put the way from the gaseous precursor to the film too far uphill, by a mean 1.6 to 1.9 eV a molecule (47% to 57% of the mean size). Their spread doesn't show this error, and how it's shared among the steps is unknown.", "A random 162 steps were searched again on PET-MAD alone, about three times as hard and from another seed. In rev-vdW-DF2 its top was over 0.1 eV lower (about 14% of a typical barrier) in 24, and that much higher in 11. Only 10 of the lower ones were converged saddles that lead to the products, and those were at most 0.5 eV lower.", "As a test of the program alone, VASP made r²SCAN+rVV10 single points on the same structures for 1099 steps of smaller fragments without spin. Its barriers differed from our DFT code's by a mean 0.004 eV (0.6% of their mean size), and by at most 0.03."], "outcome": "On the lowest proposed path DFT couldn't converge this step's saddle, so the barrier is only an estimate, which may be too high or too low. The top is no stationary point: DFT relaxed it with its reacting coordinates held where PET-MAD's path was highest, and with springs on any other bond within the adsorbate that was about to part. Its distances from the slab were held too, as a first relaxation slid away from that point or was otherwise unsound. ", "reaction_energy_eV": {"rev-vdW-DF2": 1.2, "r²SCAN+rVV10": 1.3, "optB88-vdW": 1.18, "RPBE": 1.45, "range": "0.27 eV, 21% of their mean size (0.12 eV without RPBE)", "signs": "agree"}, "in_rev-vdW-DF2": {"apart": {"Hf(MeCp)N*": "Hf to 4 Hf and 1 N; C to 1 Hf; N to 1 Hf", "H*": "H to 1 Hf", "HfN*": "Hf to 4 Hf and 1 N; N to 1 Hf", "MeCpH*": "C to 1 Hf (×4); H to 1 Hf"}, "at_the_top": {"bonds_to_the_slab_Å": {"Hf1–N(s)": [2.12], "Hf1–Hf(s)": [2.99, 3.16, 3.2, 3.26], "C11–Hf(s)": [2.48], "N15–Hf(s)": [1.99]}, "own_bonds_Å": {"C2–C6": 1.5, "C6–C7": 1.39, "C7–C9": 1.42, "C9–C11": 1.43, "C6–C13": 1.51, "C11–C13": 1.52, "Hf1–N15": 1.87}, "bader_charge_e": -0.96, "bader_charges_e": {"Hf1": 0.97, "C2": 0.02, "C6": -0.12, "C7": -0.06, "C9": -0.13, "C11": -0.28, "C13": 0.02, "N15": -1.4}, "work_function_eV": {"clean": 2.87, "with_it": 3.33}, "d_band_centre_of_the_bonded_atoms_when_clean_eV": 1.44, "largest_move_of_a_slab_atom_Å": 0.32, "wavenumbers_cm-1": "23i 52 62 72 99 102 144 153 171 184 189 250 316 349 532 586 604 649 720 760 782 810 837 877 933 965 989 998 1027 1069 1154 1215 1237 1308 1348 1355 1379 1414 1427 1489 2851 2872 2886 2918 2992 3014 3027 3047"}}, "notes": ["Another path has a saddle in rev-vdW-DF2, at +0.66 eV from this top."], "run_times": ["a search for a fragment's poses with the learned potential PET-MAD (95 atoms): 836 s on 16 vCPUs (AMD EPYC).", "a search for a step's saddles with the learned potential PET-MAD (96 atoms): 1,481 s on 16 vCPUs (AMD EPYC).", "rev-vdW-DF2 search for a saddle and its ends in our DFT code, with the learned potential PET-MAD choosing the steps, 2 runs (96 atoms): 3,298 to 8,698 s each on 16 vCPUs (AMD EPYC, Intel Xeon).", "rev-vdW-DF2 relaxation of a slab in our DFT code (80 atoms): 41 s on 16 vCPUs (AMD EPYC).", "rev-vdW-DF2 single point on a slab in our DFT code, with a search for lower electronic states, 3 runs (80 to 96 atoms): 36 to 649 s each on 16 vCPUs (AMD EPYC, Intel Xeon).", "r²SCAN+rVV10 single point on a slab in our DFT code, with a search for lower electronic states, 2 runs (80 to 96 atoms): 313 to 328 s each on 16 vCPUs (AMD EPYC, Intel Xeon).", "optB88-vdW single point on a slab in our DFT code, with a search for lower electronic states, 2 runs (80 to 96 atoms): 99 to 150 s each on 16 vCPUs (AMD EPYC, Intel Xeon).", "RPBE single point on a slab in our DFT code, with a search for lower electronic states, 2 runs (80 to 96 atoms): 65 to 116 s each on 16 vCPUs (AMD EPYC, Intel Xeon).", "searches for saddles and their ends with a learned potential, and not DFT (96 atoms): 32 s on one shared H100.", "rev-vdW-DF2 relaxation of a held top in our DFT code, with the learned potential PET-MAD choosing the steps (96 atoms): 131 s on 16 vCPUs (AMD EPYC).", "rev-vdW-DF2 force constants of an adsorbate by finite differences in our DFT code, 3 runs (96 atoms): 1,173 to 1,848 s each on 16 vCPUs (Intel Xeon)."]}